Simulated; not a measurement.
{"reaction": "[SiF(OH)₄]⁻ + HF ⇌ [SiF₂(OH)₃]⁻ + H₂O", "what": "Exchange of hydroxide, oxide or water for HF, to give Si(IV) with 2 × fluoride, at a net charge of −1", "ligand": {"name": "fluoride", "as_a_neutral_molecule": "HF", "SMILES_without_its_movable_protons,_and_with_its_donors_numbered": "[F-:1]"}, "about": "An equilibrium in water at 25 °C and infinite dilution, of the sort that decides what wet etches, cleans and polishes dissolve and keep in solution. A complex here has one central atom, and is given in its lowest form found, with whatever number of bound waters that has. Ions and ligands are crossed to fill series, so many of these species would really precipitate, polymerise or react further, or form too slowly to be seen, and none of that is considered.", "series": ["Exchange of hydroxide, oxide or water for HF, to give M(IV) with 2 × fluoride, at a net charge of −1", "Exchange of hydroxide, oxide or water for L, with a charge of 0, to give Si(IV) with 2 × L, at a net charge of −1", "Exchange of hydroxide, oxide or water for HF, to give Si(IV) with n × fluoride, at a net charge of −1", "Exchange of hydroxide, oxide or water for HF, to give Si(IV) with 2 × fluoride, at a net charge of q"], "method": {"solvent": "There are two models of the water, both inside a continuum. The fuller one gives each solute 12 explicit outer waters, beyond any that are bound to its centre. The other has no outer waters. The continuum has no hydrogen bonds, and hydrates small or highly charged ions too weakly, so without outer waters a reaction that neutralises charge is often too favourable by many powers of ten.", "structures": "The learned potential OrbMol-v2, with a cheap continuum and corrections from DFT, searched the number of bound waters, the donors, the protons' places, the shape and the conformation. The lowest forms were then relaxed in B3LYP-D4 by PySCF, in C-PCM water with SMD's radii, with def2-SVP on H to F, def2-TZVP on heavier atoms (less the main groups' f functions), and diffuse functions on N, chalcogens and halogens. They were ranked by their free energy in ωB97M-V, the main method, less 8 kJ/mol for each bound water, which is our estimate of its gain from outer waters. The lowest was given outer waters, as were any close second and any likely form with one or two more bound waters, which may last only among outer ones. The lowest of those was then taken, by that method and the potential's vibrations, or by DFT's own where those were in doubt. It's used in every method. The model with no outer waters uses the form from which that cluster was begun, which needn't be its own lowest. Except under its clusters, a species is described below as it is with no outer waters.", "outer_waters": "The learned potential searched about 250 arrangements of the outer waters on that form, and B3LYP-D4 relaxed the whole of the likeliest cluster in which the solute keeps its protons and ligands. Its vibrations are from one-sided differences of DFT's forces, less the potential's estimate of their anharmonic error. A solute X has the chemical potential of X(H₂O)₁₂, less that of (H₂O)₁₂ at a twelfth of the liquid's concentration. One minimum so stands for the liquid's many arrangements. Bound waters may come off as it relaxes, which leaves more than 12 outer ones, and those further ones are subtracted at water's own chemical potential. The solute's conformation isn't searched again among the waters, so it may keep an inner hydrogen bond that they would really open. A free ligand, or an ion with only water's ligands, usually has the mean of two or three independent searches. Any CCSD(T) value with outer waters is ωB97M-V's, plus what CCSD(T) changes in the reaction without them, in which each proton is for this counted as H₃O⁺ less H₂O. There is none if a species has another form among the waters.", "free_energies": "All methods share the terms for nuclear motion: a rigid rotor with B3LYP-D4's unscaled harmonic vibrations, from differences of its forces, with Grimme's free-rotor entropy for modes under about 100 cm⁻¹. Small imaginary wavenumbers, which waters' nearly free turns often give, count as real. The terms include the spin's multiplicity and the symmetry number, which for a complex and its clusters is that of its donors on the nearest ideal polyhedron, halved if it's chiral and its ligand isn't. A linear complex has the whole molecule's, if that is larger. Other forms, conformers and orbital degeneracy aren't counted. Solutes are at 1 mol/L, and water is the pure liquid.", "energies": "Final energies are single points by PySCF, in the def2-TZVPD basis with density fitting, in SMD's continuum of water at 25 °C, with SMD18's radii for Br and I and at least 2 Å for each metal. Elements past Kr have def2's scalar-relativistic core potentials, and there is no other relativity, no spin–orbit coupling and no counterpoise correction. The second continuum is C-PCM, with 1.2 times the van der Waals radii (1.32 Å for H, and at least 2.4 Å for metals) and no surface tensions. The values in a vacuum are on the same structures. There most ions with two or more negative charges don't bind their last electrons, which only the basis holds in. CCSD(T) is a composite estimate of its basis limit in a vacuum, with ωB97M-V's solvation energy added: Hartree–Fock in quadruple zeta, MP2's correlation extrapolated from triple and quadruple zeta (both by PySCF), and Psi4's DLPNO-CCSD(T) less its local MP2 in triple zeta, with its normal cut-offs, but for a tight one on pairs and looser ones on triples. The bases are jun-cc-pV(n+d)Z for H, B to F and Al to Cl, cc-pwCVnZ for the d block, and aug-cc-pwCVnZ less its highest diffuse shell for the heavier p block, with core potentials from Cu on. The d block's outer cores and the heavier p block's d shells are correlated, and other cores are frozen. On 14 small reactions of ours, the local approximation was 0.014 eV (0.6% of their mean size) from canonical CCSD(T) on average, and at most 0.04 eV (3%), and bound every complex a little too weakly.", "water": "With outer waters, a water molecule's chemical potential is the step from (H₂O)₁₂ to (H₂O)₁₃, by the means of about 16 searches of each. Without them, it's that of one molecule in the continuum, at 55.34 mol/L.", "properties": "Charges, spins and Wiberg's bond orders are of ωB97M-V's orbitals in SMD, in intrinsic atomic orbitals that are built on the free atoms' Hartree–Fock orbitals. The frontier levels are that calculation's too, where the lowest empty one is often a diffuse state, and the dipole is about the centre of mass.", "tests": "Of 464 species that were searched again with twice the starts, 13 came out over 14 kJ/mol lower with outer waters, which is 2.5 powers of ten in a constant, and 13 as much higher. The largest fall was 25 kJ/mol. Of 925 searches of outer waters on ions that had several, 1 ended over 25 kJ/mol above their middle one, or the lower of two. Such a stray is left out, but wouldn't be noticed in a complex with a ligand, which nearly always has only one. In 189 reactions with no outer waters, ωB97M-V/def2-QZVPPD was 2.9 kJ/mol from the main method on average (4.2% of their free energies' mean size). In 189 reactions with no outer waters, ωB97M-V by Psi4 was 0.9 kJ/mol from the main method on average (1.3% of their free energies' mean size).", "runs": "The runs below include those on rival forms, whose warnings needn't apply to the forms that are used."}, "results": [{"model": "with 12 outer waters", "equation": "[SiF(OH)₄]⁻ + HF ⇌ [SiF₂(OH)₃]⁻ + H₂O", "known_error": "We found too few measured constants of this sort to check it. As a rough guide, this is the check of our binding constants. Against 553 binding constants that were measured, or follow from measured constants, ωB97M-V's values with 12 outer waters were 2.5 powers of ten off on average (50% of their mean size), with a mean error of +1.8.", "scatter": "Independent searches of one solute's outer waters scatter by about 6 kJ/mol, which here is a standard deviation of about 1.5 in the value.", "log₁₀ K of exchange": {"ωB97M-V": 5.8, "PBE0-D3(BJ)": 5.6, "r²SCAN-D4": 4.9, "CCSD(T)": 5.8}, "agreement": "The 4 methods agree in sign, and span 0.9, or 16% of ωB97M-V's value. They share the structures and the model of the water, whose errors aren't in that spread."}, {"model": "with no outer waters", "equation": "[SiF(OH)₄]⁻ + HF ⇌ [SiF₂(OH)₃]⁻ + H₂O", "known_error": "We found too few measured constants of this sort to check it. As a rough guide, this is the check of our binding constants. Against 553 binding constants that were measured, or follow from measured constants, ωB97M-V's values with no outer waters were 9.3 powers of ten off on average (185% of their mean size), with a mean error of +9.3.", "log₁₀ K of exchange": {"ωB97M-V": 11.4, "PBE0-D3(BJ)": 11.3, "r²SCAN-D4": 11.8, "LC-ωPBE-D3(BJ)": 11.4, "CCSD(T)": 11.4}, "agreement": "The 5 methods agree in sign, and span 0.5, or 4% of ωB97M-V's value. They share the structures and the model of the water, whose errors aren't in that spread.", "in_another_continuum": {"ωB97M-V in C-PCM": 11.5}}], "free_energy's_parts_kJ_per_mol": {"ωB97M-V energy in a vacuum": -76.4, "ωB97M-V SMD solvation": 0.5, "B3LYP-D4 nuclear motion, with spin and symmetry": 11.0, "total with no outer waters": -64.9, "ωB97M-V change to the model with outer waters": 32.0, "total with 12 outer waters": -32.9}, "species": [{"species": "[SiF(OH)₄]⁻", "spin": "singlet", "coordination_number": 5, "shape": "trigonal bipyramidal", "opposite_each_other": ["F and OH"], "bonds_to_the_centre": [{"donor": "F", "B3LYP-D4_lengths_Å": [1.763], "ωB97M-V_bond_orders": [0.45]}, {"donor": "OH", "B3LYP-D4_lengths_Å": [1.688, 1.693, 1.693, 1.746], "ωB97M-V_bond_orders": [0.68, 0.68, 0.67, 0.58]}], "ωB97M-V_charges_e": {"Si": 1.91, "F": -0.68, "OH, on average": -0.56}, "most_positive_proton": {"on": "O", "ωB97M-V_charge_e": 0.398, "B3LYP-D4_bond_length_Å": 0.968}, "ωB97M-V_levels_eV": {"highest filled": -10.405, "lowest empty": 0.791}, "ωB97M-V_dipole_D": 1.87, "ωB97M-V_SMD_solvation_energy_kJ_per_mol": -289.1, "CCSD_T1_diagnostic": 0.0121, "B3LYP-D4_zero_point_energy_kJ_per_mol": 158.1, "symmetry_number": 3, "searched": {"relaxations by the learned potential": 264, "constitutions ranked by DFT": 7, "forms that DFT began to relax": 6}, "other_forms": [{"form": "[SiOF(OH)₂]⁻", "spin": "singlet", "shape": "tetrahedral", "donors": {"F": 1, "OH": 2, "O": 1}, "free_energy_above_it_with_no_outer_waters_kJ_per_mol": {"ωB97M-V": 5.1, "PBE0-D3(BJ)": 2.4, "r²SCAN-D4": 6.4, "LC-ωPBE-D3(BJ)": 4.6}}], "its_clusters_with_outer_waters": [{"hydrogen_bonds_given_to_the_outer_waters": 4, "hydrogen_bonds_taken_from_them": 6, "ωB97M-V_charge_on_them_e": -0.16, "B3LYP-D4_bonds_to_the_centre_Å": {"F": [1.823], "OH": [1.664, 1.683, 1.69, 1.736]}, "ωB97M-V_chemical_potential_less_that_with_no_outer_waters_kJ_per_mol": -2.1}]}, {"species": "HF", "spin": "singlet", "most_positive_proton": {"on": "F", "ωB97M-V_charge_e": 0.511, "B3LYP-D4_bond_length_Å": 0.936}, "ωB97M-V_most_negative_donor's_charge_e": -0.51, "ωB97M-V_levels_eV": {"highest filled": -14.327, "lowest empty": 2.126}, "ωB97M-V_dipole_D": 2.17, "ωB97M-V_SMD_solvation_energy_kJ_per_mol": -17.9, "CCSD_T1_diagnostic": 0.01, "B3LYP-D4_zero_point_energy_kJ_per_mol": 23.4, "symmetry_number": 1, "searched": {"relaxations by the learned potential": 88, "constitutions ranked by DFT": 1, "forms that DFT began to relax": 1}, "its_clusters_with_outer_waters": [{"hydrogen_bonds_given_to_the_outer_waters": 1, "hydrogen_bonds_taken_from_them": 2, "ωB97M-V_charge_on_them_e": 0.17, "ωB97M-V_chemical_potential_less_that_with_no_outer_waters_kJ_per_mol": -12.1}, {"hydrogen_bonds_given_to_the_outer_waters": 1, "hydrogen_bonds_taken_from_them": 1, "ωB97M-V_charge_on_them_e": 0.16, "ωB97M-V_chemical_potential_less_that_with_no_outer_waters_kJ_per_mol": -9.1}, {"hydrogen_bonds_given_to_the_outer_waters": 1, "hydrogen_bonds_taken_from_them": 2, "ωB97M-V_charge_on_them_e": 0.17, "ωB97M-V_chemical_potential_less_that_with_no_outer_waters_kJ_per_mol": -8.6}]}, {"species": "[SiF₂(OH)₃]⁻", "spin": "singlet", "coordination_number": 5, "shape": "trigonal bipyramidal", "opposite_each_other": ["F and F"], "bonds_to_the_centre": [{"donor": "F", "B3LYP-D4_lengths_Å": [1.698, 1.755], "ωB97M-V_bond_orders": [0.48, 0.46]}, {"donor": "OH", "B3LYP-D4_lengths_Å": [1.681, 1.681, 1.681], "ωB97M-V_bond_orders": [0.69, 0.69, 0.69]}], "ωB97M-V_charges_e": {"Si": 1.95, "F, on average": -0.67, "OH, on average": -0.54}, "most_positive_proton": {"on": "O", "ωB97M-V_charge_e": 0.401, "B3LYP-D4_bond_length_Å": 0.968}, "ωB97M-V_levels_eV": {"highest filled": -10.849, "lowest empty": 0.795}, "ωB97M-V_dipole_D": 5.21, "ωB97M-V_SMD_solvation_energy_kJ_per_mol": -275.7, "CCSD_T1_diagnostic": 0.0119, "B3LYP-D4_zero_point_energy_kJ_per_mol": 128.3, "symmetry_number": 6, "searched": {"relaxations by the learned potential": 264, "constitutions ranked by DFT": 6, "forms that DFT began to relax": 5}, "B3LYP-D4_harmonic_wavenumbers_cm⁻¹": "181 184 378 380 391 420 422 424 449 454 454 641 697 828 829 928 931 989 3819 3820 3822", "B3LYP-D4_atoms_Å": "Si 0.000 0.000 0.000; F -1.053 -1.313 -0.225; F 1.087 1.358 0.231; O 1.240 -1.071 0.376; O -1.002 0.582 1.218; O -0.253 0.463 -1.596; H 2.071 -0.622 0.582; H -0.674 1.404 1.609; H 0.246 1.256 -1.838", "its_clusters_with_outer_waters": [{"hydrogen_bonds_given_to_the_outer_waters": 3, "hydrogen_bonds_taken_from_them": 6, "ωB97M-V_charge_on_them_e": -0.15, "B3LYP-D4_bonds_to_the_centre_Å": {"F": [1.724, 1.75], "OH": [1.669, 1.67, 1.684]}, "ωB97M-V_chemical_potential_less_that_with_no_outer_waters_kJ_per_mol": 10.9}], "the_first_cluster's_B3LYP-D4_atoms_Å": "Si 0.000 0.000 0.000; F -0.888 -1.474 -0.096; F 0.913 1.492 0.036; O 1.254 -0.826 0.731; O -1.184 0.660 0.999; O -0.178 0.140 -1.654; H 1.999 -0.286 1.084; H -0.884 1.294 1.695; H 0.181 0.961 -2.066; O 1.977 2.933 2.068; H 1.183 2.786 2.629; H 1.665 2.591 1.205; O 0.237 0.028 4.745; H -0.418 -0.210 5.418; H 0.304 -0.770 4.152; O -2.872 2.298 -0.589; H -2.325 1.799 0.056; H -2.984 1.644 -1.320; O 3.310 0.500 2.045; H 2.911 1.389 2.201; H 3.335 0.078 2.917; O -3.468 -0.562 1.746; H -2.631 -0.082 1.504; H -4.015 0.080 2.222; O 0.495 -2.090 3.078; H 0.806 -1.683 2.234; H -0.394 -2.440 2.843; O -1.945 -2.911 1.971; H -2.621 -2.235 2.179; H -1.550 -2.545 1.152; O -4.272 -1.477 -0.727; H -4.067 -1.137 0.179; H -5.227 -1.349 -0.833; O -2.857 0.218 -2.433; H -3.344 -0.427 -1.870; H -1.906 0.087 -2.212; O -0.420 2.128 3.186; H -1.093 2.677 3.614; H -0.234 1.378 3.814; O 0.567 2.418 -3.010; H 1.481 2.701 -2.855; H 0.009 3.080 -2.528; O -1.070 4.079 -1.587; H -1.557 4.724 -2.120; H -1.762 3.461 -1.229"}], "run_times": ["a search by a learned potential (OrbMol-v2, with a cheap continuum), with single points by B3LYP-D4 in C-PCM water in PySCF, 4 runs (2 to 10 atoms): 18 to 71 s each on 8 vCPUs (AMD EPYC).", "relaxation of the likeliest forms by B3LYP-D4 in C-PCM water, in PySCF, 4 runs (2 to 10 atoms): 16 to 207 s each on 4 vCPUs (AMD EPYC).", "a search by a learned potential (OrbMol-v2, with a cheap continuum), with single points and forces by B3LYP-D4 in C-PCM water in PySCF, 2 runs (12 to 13 atoms): 80 to 107 s each on 8 vCPUs (AMD EPYC).", "vibrations by B3LYP-D4 in C-PCM water, in PySCF, 5 runs (2 to 10 atoms): 5 to 142 s each on 4 vCPUs (AMD EPYC).", "def2-TZVPD single points in PySCF, in four functionals in SMD water, and in ωB97M-V also in C-PCM and a vacuum, 8 runs (2 to 10 atoms): 9 to 144 s each on 4 vCPUs (AMD EPYC).", "a search for forms with more bound waters by a learned potential (OrbMol-v2, with a cheap continuum), with single points by B3LYP-D4 in C-PCM water in PySCF, 2 runs (12 to 13 atoms): 21 to 25 s each on 8 vCPUs (AMD EPYC, Intel Xeon).", "a search of outer waters by a learned potential (OrbMol-v2, with a cheap continuum), 5 runs (38 to 46 atoms): 374 to 810 s each on 32 vCPUs (AMD EPYC, Intel Xeon).", "relaxation with outer waters by B3LYP-D4 in C-PCM water, in PySCF, 5 runs (38 to 46 atoms): 313 to 767 s each on 16 vCPUs (AMD EPYC, Intel Xeon).", "vibrations with outer waters by B3LYP-D4 in C-PCM water, in PySCF, 5 runs (38 to 46 atoms): 856 to 1,975 s each on 32 vCPUs (AMD EPYC, Intel Xeon).", "def2-TZVPD single points in PySCF, in three functionals in SMD water, 2 runs (45 to 46 atoms): 687 to 907 s each on 16 vCPUs (Intel Xeon).", "def2-TZVPD single points in PySCF, in three functionals in SMD water, 3 runs (38 atoms): 551 to 857 s each on 8 vCPUs (AMD EPYC, Intel Xeon)."]}